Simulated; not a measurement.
{"formula": "MgV2O6", "space_group": "C2/m", "property": "a calculation that gave no result", "of": "the cohesive energy, and the share of it that comes from correlation", "method": {"name": "AFQMC on cohesion, starting from the crystal as relaxed in r²SCAN", "program": "Our DFT code; VASP 6.6.1", "in_general": "Auxiliary-field quantum Monte Carlo (AFQMC), without a constraint, in a supercell of up to 168 electrons, carried to the infinite crystal by Hartree–Fock and the random-phase approximation (RPA). It leaves out vibrations and spin–orbit coupling. Our DFT code does the random walk, with harder atomic datasets than a ground state's, at their own cutoff. VASP gives Hartree–Fock and the RPA. Our own scripts choose the supercells, extrapolate in the basis and the k-mesh, and add the parts."}, "notes": ["Its times may leave out other runs that it had begun."], "structure": {"cell": {"a": 9.327, "b": 3.439, "c": 6.784, "beta": 111.58}, "sites": [["Mg", "2a", 0, 0, 0], ["V", "4i", 0.1952, 0, 0.6596], ["O", "4i", 0.0416, 0, 0.7267], ["O", "4i", 0.3085, 0, 0.4364], ["O", "4i", 0.3488, 0, 0.8853]], "relaxed_in": "r²SCAN", "starting_structure": "a measured one from the Crystallography Open Database"}, "notes_on_the_results": {"notes": ["Our DFT code calculated the energy by auxiliary-field quantum Monte Carlo (AFQMC) for the structure that r²SCAN relaxed, in a supercell of 9 atoms at one k-point, with a basis made from PBEsol's orbitals. VASP carried it to the infinite crystal by the random-phase approximation (RPA) on Hartree–Fock orbitals. There is no value, since the walk, which has no constraint, lost its mean phase in this supercell, so that its energy may be off by more than its error. Its energies give a cohesive energy of 5.60 ± 0.16 eV per atom, which is too unsure to count as a value. On the same structure, Hartree–Fock gives 2.37 eV per atom, and with the RPA's correlation on its orbitals it gives 4.83."]}, "run_times": {"this_calculation": ["Our DFT code, PBEsol ground state (9 atoms, 24 k-points): 2 s on 4 vCPUs (AMD EPYC).", "Our DFT code, free-projection AFQMC energy with its PBEsol orbitals (9 atoms, 1 k-point, 48 correlated electrons, 156 orbitals, statistical error of 3.1 meV per atom): 5.2 min on 16 vCPUs (AMD EPYC).", "Our DFT code, free-projection AFQMC energy with its PBEsol orbitals (9 atoms, 1 k-point, 48 correlated electrons, 288 orbitals, statistical error of 3.8 meV per atom): 12 min on 32 vCPUs (AMD EPYC)."]}}